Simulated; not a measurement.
{"formula": "CdSe", "space_group": "P6_3mc", "property": "point defect", "of": {"defect": "interstitial Se"}, "method": {"name": "r²SCAN+rVV10 supercell at one k-point, searched from several starting structures in PBEsol, corrected for its size, and set against HSE06's band edges", "program": "VASP 6.6.1, with our DFT code for the band edges and the permittivity, and pydefect 0.10.1 for the correction", "known_error": "This sort of defect wasn't checked systematically, but donors' levels deeper than 0.1 eV were 0.4 eV from measured ones on average, and anion vacancies' 0.6 eV; formation energies were 0.5 eV off for Schottky and Frenkel pairs, nearly all in halides, and a like calculation of neutral oxygen vacancies was 0.8 eV off."}, "notes": ["Charges from +2 to −2 were calculated, in a supercell of 56 atoms whose images lie 11.4 Å apart. There, at one mean-value k-point, away from Γ, VASP relaxed 20 defect structures with PBEsol, and then, with r²SCAN+rVV10, the best at each charge that the defect held. A relaxation stops, often at its first step in the second functional, once it is predicted to gain under 4 meV more in the first or 8 meV in the second, and that gain is counted. One that runs out of steps may have up to 50 meV left. The size correction (after Kumagai and Oba) uses a static permittivity of 9.7 to 9.9 by axis.", "The remaining notes are on the crystal's structure and ground state.", "A crystal with this formula and space group has been made, but this one began from another, predicted structure, and needn't have the same arrangement of atoms."], "caution": "Some of these results are doubtful; see the notes after them.", "values": {"host_band_gap_eV": 1.55, "stable_charges": [2, 1, 0], "transition_levels": [{"charges": "+2/+1", "above_valence_band_eV": 0.22, "below_conduction_band_eV": 1.34}, {"charges": "+1/0", "above_valence_band_eV": 0.35, "below_conduction_band_eV": 1.2}], "formation_energy_with_fermi_level_at_valence_band_top_eV": {"+2": 1.02, "+1": 1.23, "0": 1.58, "-1": 3.78, "-2": 5.3}, "formation_energy_with_fermi_level_in_mid_gap_eV": 1.58, "growth_for_these_energies": {"favours_the_defect": "most", "chemical_potentials_from_elements_at_0_K_eV": {"Se": 0.0}, "in_equilibrium_with": ["elemental Se"]}, "opposite_growth": {"chemical_potentials_from_elements_at_0_K_eV": {"Se": -1.45}, "in_equilibrium_with": ["elemental Cd"], "adds_to_formation_energy_eV": 1.45}, "unpaired_electrons": {"+2": 0, "+1": 1, "0": 0}, "capture_of_a_carrier": {"charge_before": 1, "captures": "electron", "zero_phonon_line_eV": 1.2, "relaxation_energy_eV": 0.28, "mean_phonon_energy_meV": 20, "huang_rhys_factor": 14.0, "classical_barrier_to_nonradiative_capture_eV": 0.76, "emission_peak_if_radiative_eV": 0.92, "emission_width_at_300_K_eV": 0.29}}, "structure": {"cell": {"a": 4.316, "c": 14.081}, "sites": [["Cd", "2a", 0, 0, 0], ["Cd", "2b", "1/3", "2/3", 0.2501], ["Se", "2a", 0, 0, 0.1877], ["Se", "2b", "1/3", "2/3", 0.4379]], "relaxed_in": "r²SCAN+rVV10", "starting_structure": "a calculated one from the Open Quantum Materials Database"}, "ground_state": {"method": "r²SCAN+rVV10", "program": "our DFT code", "energy_above_hull_meV_per_atom": 0, "magnetic_order": "none"}, "notes_on_the_results": {"notes": ["Aligned by the mean electrostatic potential, HSE06's valence-band top lies 0.27 eV below r²SCAN+rVV10's, and its conduction-band bottom 0.24 eV above r²SCAN+rVV10's, whose gap is 1.04 eV with the supercell's settings. Unless it is said below, a deep level stays put while those edges move, so its depth changes by that edge's shift.", "No negative state was found to be stable in the gap (though the crossing (0/−2) lies only 0.30 eV inside the conduction band).", "At a charge of 0, it has 1 Se at 2.42 Å and 3 Cd at 2.60 to 2.94 Å, and one Se atom has moved 1.2 Å away from it. At a charge of +1, with one unpaired electron and 74% of the atoms' spin on two Se, it has 1 Se at 2.33 Å and 1 Cd at 2.67 Å, and one Se atom has moved 1.2 Å away from it. At a charge of +2, it has 2 Se at 2.43 Å and 1 Cd at 2.72 Å, and one Cd atom has moved 1.7 Å away from it.", "At a charge of −2 it or the atoms near it can rearrange, but the best such structure that was found misses being stable by 0.61 eV where it comes nearest: it has 6 Cd at 2.74 to 2.85 Å and 3 Se at 3.28 to 3.31 Å.", "At a charge of +1 the defect can capture an electron from the conduction-band bottom, which frees 1.20 eV. The atoms then move, by 4.1 amu^½ Å in mass-weighted distance, and give 0.28 eV to phonons, so the emission peaks at 0.92 eV. Of that relaxation, 0.09 eV is the correction for the cell's size, mostly for the ions' polarisation beyond it. The motion and its forces are only those within the cell. By the forces that set off that motion, the phonons' mean energy is 20 meV, and so the Huang–Rhys factor is 14. That makes the band 0.18 eV wide at half its height in the cold, and 0.29 eV at 300 K. The two states' parabolas cross 0.76 eV up, which is the classical barrier to capture without light. Any error in HSE06's gap passes into these energies. Stiff modes rule the phonons' mean energy, so the Huang–Rhys factor is a lower bound. In our tests in GaN, this method's emission peaks were 0.15 to 0.9 eV too low.", "That near the valence-band top, and at so high a charge, (+2/+1) may not lie in the gap at all, given the error of the correction for the cell's size.", "The level (+2/+1) lies inside r²SCAN's own valence band, and would leave the gap if it moved with that edge to HSE06's. The charge +1 is stable by only 0.07 eV, which is within this method's error, so it may not be stable at all. Each charge's spin was chosen in PBEsol, at a k-point that splits degenerate levels, so a higher one may be the true one. Only its likeliest places were calculated, so a lower one may have been missed. Only the nearest neighbours are listed, so longer bonds may be left out.", "The remaining notes are on the crystal's structure and ground state.", "At its size, the gap in r²SCAN+rVV10 is typically 20 to 40% too narrow, by our tests, and can be under half the real one."]}, "run_times": {"this_property": ["Our DFT code, r²SCAN single point, 2 runs (8 atoms): 8 s (54 k-points) and 14 s (243 k-points) on 4 vCPUs (AMD EPYC).", "Our DFT code, r²SCAN single point with band energies, 3 runs (8 atoms): from 9 s (54 k-points, bands at 3 k-points) to 13 s (54 k-points, bands at 46 k-points) on 4 vCPUs (AMD EPYC), summing to 34 s.", "Our DFT code, HSE06 single point (8 atoms, 98 k-points): 45 s on 16 vCPUs (AMD EPYC).", "Our DFT code, r²SCAN DFPT Γ-point phonons, permittivity and Born charges with their ground state (8 atoms, 147 k-points, 400-point k-mesh for the density and further k-points of its own for the field's response): 86 s on 16 vCPUs (AMD EPYC).", "pydefect, finite-size charge corrections, 19 runs: 2 to 3 s each on 4 vCPUs, summing to 41 s.", "Its runs, timed or not, include those on the perfect crystal, and any on an element, but not those behind its hull of competing phases."]}}